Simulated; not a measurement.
{"formula": "BiFeO3", "space_group": "P4mm", "property": "band gap", "method": {"name": "HSE06, without phonons or spin–orbit coupling, but for the values that name the coupling", "program": "dft", "known_error": "In our tests on 44 magnetic insulators of 3d metals, HSE06 missed the measured gap, mostly an edge of absorption, by 0.7 eV on average, and was usually too wide."}, "notes": ["Whether the gap is direct is judged in the zone of the magnetic cell, which is twice as large as the crystal's primitive cell and folds its bands.", "Excitations within a partly filled d shell can absorb light far below this gap.", "That is with the moments along c, and is only an estimate, since a magnet's band edges may be other states in the two methods.", "The remaining notes are on the crystal's structure and ground state.", "r²SCAN+U can choose the wrong magnetic order, or give one to a crystal that really has none."], "values": {"band_gap_eV": 2.74, "gap_type": "indirect", "least_direct_gap_eV": 3.21, "band_gap_with_spin_orbit_eV": 2.47, "sizes_of_the_largest_moments_within_atomic_spheres_μB": {"Fe": 3.77, "O": 0.24}}, "measured": ["Measured on BiFeO3 (R3c): ordered moment 3.75 μB (for Fe).", "Measured on BiFeO3 (R3c): ordered moment 3.8 μB (for Fe, approximate).", "Measured on BiFeO3 (perovskite, R3c): ordered moment 3.7 μB (for Fe, neutron diffraction)."], "structure": {"cell": {"a": 3.721, "c": 4.788}, "sites": [["Bi", "1a", 0, 0, 0], ["Fe", "1b", 0.5, 0.5, 0.4299], ["O", "1b", 0.5, 0.5, 0.8123], ["O", "2c", 0.5, 0, 0.2826]], "relaxed_in": "r²SCAN+U (U = 2.5 eV on Fe)", "starting_structure": "a calculated one from the Open Quantum Materials Database"}, "ground_state": {"method": "r²SCAN+U", "program": "dft", "energy_above_hull_meV_per_atom": 19, "band_gap_eV": 2.1, "band_gap_with_spin_orbit_eV": 1.83, "magnetic_order": "antiferromagnetic"}, "notes_on_the_results": {"notes": ["The gap with spin–orbit coupling is HSE06's, less the 0.27 eV that the coupling takes from the gap in r²SCAN+U on this structure.", "The remaining notes are on the crystal's structure and ground state.", "Another structure of this formula, a measured one (COD 2102909) in space group R3c, lies 15 meV per atom below the crystal."]}, "run_times": {"this_property": ["HSE06 single point with band energies (10 atoms, 54 k-points, bands at 2 k-points, spin-polarised): 44 s on 16 vCPUs (AMD EPYC)."]}}